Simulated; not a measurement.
{"title": "First ligand exchange, on Si(100)-(2×1), with one OH and one H on each dimer, and every OH on the same side of the row: GaMe₃ binds at O–H and loses Me as CH₄", "sort": "first ligand exchange", "process": "Steps of this sort occur in a precursor's half-cycle of atomic layer deposition. These molecules and this surface are one of many combinations that were calculated for comparison, and need not be a working process.", "equation": "O–H* + GaMe₃ → O–GaMe₂* + CH₄", "notation": "A star marks what is bound to the surface. Me is methyl.", "surface": "Si(100)-(2×1), with one OH and one H on each dimer, and every OH on the same side of the row", "molecules": ["GaMe₃, trimethylgallium (TMGa)", "CH₄, methane"], "series": [{"series": "on several surfaces: GaMe₃ binds at X–H and loses Me as CH₄", "what_changes": "the surface", "here": "Si(100)-(2×1), with one OH and one H on each dimer, and every OH on the same side of the row"}, {"series": "on Si(100)-(2×1), with one OH and one H on each dimer, and every OH on the same side of the row: MMe₃ binds at O–H and loses Me as CH₄", "what_changes": "the central atom M", "here": "Ga"}, {"series": "on Si(100)-(2×1), with one OH and one H on each dimer, and every OH on the same side of the row: GaMe₃ loses one Me after another, the first as it arrives from the gas", "what_changes": "the number of ligands already lost", "here": 0}], "method": {"slab": "The slab was cut from the bulk crystal, with 7 atomic layers and an H-capped back. The lowest 2 layers and their H are held. The best arrangements from annealing with the learned potential PET-MAD-S were at most 0.01 eV lower in DFT. The cell has r²SCAN+rVV10's own lattice constants. For this record DFT relaxed all but the 32 held atoms of the slab's 84 (Si₅₆H₂₄O₄), in a periodic cell of 10.87 by 10.87 Å at 90° (1.18 nm²) that is 27.5 Å high.", "dft": "Plane-wave PAW DFT in our DFT code, with a cutoff of 540 eV (around which the plane waves fade out), a 2×2 mesh of k-points shifted from Γ by 0.5 and 0.5 of a step, Gaussian smearing of 0.01 eV and a dipole correction. Each gas is one molecule in a box, at the same cutoff. Structures were converged on r²SCAN+rVV10's own forces, to 0.03 eV/Å unless a doubt says otherwise, by our optimiser, in which a learned potential only chooses the next point. Each energy is then a single point with a search for lower electronic states, magnetic ones included. The values in HSE06-D3(BJ), rev-vdW-DF2, RPBE and ωB97M-V are such single points on r²SCAN+rVV10's structures, and not those methods' own minima or saddles. RPBE has no dispersion term, so can put a state that dispersion binds, as it does a large adsorbed molecule, far too high.", "search": "Paths were searched with the potential PET-MAD (PET-MAD-S 1.6, learned from r²SCAN without spin), with D3(BJ) added. From 4 choices of reacting atoms it relaxed 224 poses with the bonds half made, tried to climb from 32 of them to saddles, and drove the bonds from 20 other starts, and found 52 paths, repeats included. The choices were of these sorts: at an OH bonded to one Si, with that group's own hydrogen; at an OH bonded to one Si, with that group's own hydrogen, from a start that also touches an OH bonded to one Si. A second learned potential made 168 further searches for saddles and relaxed 200 poses of the adsorbed gas. The path that is given began as the second potential's proposal. 9 of the lowest paths were then tried in DFT. The record gives one that runs downhill from the gas if there is one, and otherwise the lowest, preferring those without side reactions. Each saddle has a negative curvature in DFT, and was followed down on both sides. A lower path, or another reaction altogether, may exist. Any barrier between the gas and the path's start wasn't searched for in DFT.", "clusters": "A value “on a cluster” is the slab's in ωB97M-V, plus the named method's less ωB97M-V's on C3H21GaO3Si5, which is cut from each structure around the reacting atoms, with H on its 9 cut bonds. A gas is its own cluster. Those runs are our DFT code's, all-electron and scalar-relativistic, with the functionals in x2c-TZVPPall with added diffuse functions, and with no counterpoise correction. CCSD(T) is on restricted Hartree–Fock orbitals, with a frozen core and frozen natural orbitals, in x2c-TZVPPall, and MP2 adds the step to x2c-QZVPPall with diffuse functions, without extrapolating. Whatever the cluster leaves out, such as most of a molecule's binding by dispersion, stays the hybrid's. As a test of the cut, the change from r²SCAN+rVV10 to ωB97M-V in the barrier differs by 0.02 eV between cluster and slab, or 2% of that value.", "zero_point_terms": "They are harmonic, from the vibrations of 16 atoms at and around the reacting bonds, with all the others held. Each is for r²SCAN+rVV10's own states, and needn't suit a method whose value is between others.", "warnings": "The optimiser's points go through the program's interface for dynamics, which can warn of a trajectory's energy whenever the search jumps to an unrelated structure. A real change of electronic state at a given structure shows against its single point, and is then listed as a doubt."}, "known_errors": ["This sort of step missed our check against measurements. Against 4 measured apparent activation energies, of silanes with silica's OH and of water with Al–CH₃, with zero-point terms added, r²SCAN+rVV10 was off by 0.27 eV on average (31% of their mean size), and too low in 2. On the same structures the error was 0.26 eV (30%) in HSE06-D3(BJ), 0.28 eV (33%) in rev-vdW-DF2, 0.48 eV (56%) in RPBE. Of 5 differences over 0.3 eV between those cases, r²SCAN+rVV10 had the right sign in 3, and was off by 0.45 eV (55%) on average. One reference was measured in supercritical CO₂, and one is our slope through two measured rates. No barrier of a metal precursor, or on a nitride, was checked. As a rough test of energies, one molecule's ligand exchanges in r²SCAN+rVV10 released this share of a whole cycle's measured heat, which includes the film's condensation: 72% for Al₂O₃.", "In 97 random steps of this kind, searched with one potential, a second search with twice the tries found a path more than 0.1 eV lower, or one with no barrier, in 16, where barriers averaged 0.9 eV. Three slower ones hadn't ended, and neither search can find a mechanism that wasn't among its routes.", "On our structures, mostly of non-metals, VASP's single points repeated 133 of r²SCAN+rVV10's barriers to 0.008 eV on average (1% of their mean size), and 159 reaction energies to 0.012 eV (1%). A finer k-mesh moved such values by under 0.01 eV on average (under 1%), and by 0.17 eV at most.", "Energies are electronic ones, extrapolated to no smearing, with no zero-point, thermal or entropy terms and no spin–orbit coupling. They hold for this slab and coverage, and the slab's size wasn't varied for this case."], "doubts": ["Some of these results are doubtful; see the notes after them."], "reacting_bonds": {"site_and_mechanism": "at an OH bonded to one Si, with that group's own hydrogen", "bonds_to_form": ["H84–C90", "Ga85–O83"], "bonds_to_break": ["O83–H84", "Ga85–C90"]}, "outcome": "One saddle was found on the path.", "values": [{"quantity": "barrier", "definition": "The energy of the saddle less that of the adsorbed complex. The path itself starts 0.15 eV above the latter, and no barrier between those two was calculated.", "eV": {"r²SCAN+rVV10": 0.87, "CCSD(T) on a cluster": 1.09, "HSE06-D3(BJ)": 0.9, "rev-vdW-DF2": 0.79, "RPBE": 0.55, "ωB97M-V": 1.09}, "agreement": "The slab's 4 methods with dispersion span 0.30 eV, or 34% of r²SCAN+rVV10's value.", "zero_point_term_to_add_eV": {"r²SCAN+rVV10": -0.1}}, {"quantity": "saddle's energy from the gas", "definition": "The energy of the saddle less that of the reactants apart. It's negative where the saddle lies below the gas's level.", "eV": {"r²SCAN+rVV10": -0.03, "CCSD(T) on a cluster": 0.14, "HSE06-D3(BJ)": 0.0, "rev-vdW-DF2": 0.03, "RPBE": 0.77, "ωB97M-V": 0.15}, "agreement": "The slab's 4 methods with dispersion lie on both sides of zero, and span 0.18 eV.", "zero_point_term_to_add_eV": {"r²SCAN+rVV10": -0.05}}, {"quantity": "reverse barrier", "definition": "The energy of the saddle less that of the path's end.", "eV": {"r²SCAN+rVV10": 1.53, "CCSD(T) on a cluster": 1.72, "HSE06-D3(BJ)": 1.54, "rev-vdW-DF2": 1.51, "RPBE": 1.52, "ωB97M-V": 1.68}, "agreement": "The slab's 4 methods with dispersion span 0.17 eV, or 11% of r²SCAN+rVV10's value.", "zero_point_term_to_add_eV": {"r²SCAN+rVV10": -0.13}}, {"quantity": "largest rise", "definition": "Each method's own largest rise from one state to a later one, between the reactants and the products, among the states that it calculated. In r²SCAN+rVV10 it's from the adsorbed complex to the saddle.", "eV": {"r²SCAN+rVV10": 0.87, "CCSD(T) on a cluster": 1.09, "HSE06-D3(BJ)": 0.9, "rev-vdW-DF2": 0.79, "RPBE": 0.77, "ωB97M-V": 1.09}, "agreement": "The slab's 4 methods with dispersion span 0.30 eV, or 34% of r²SCAN+rVV10's value.", "zero_point_term_to_add_eV": {"r²SCAN+rVV10": -0.1}}, {"quantity": "adsorption energy", "definition": "The energy of the adsorbed complex less that of the reactants apart. It's negative where the gas binds, before it reacts. Only places near the reacting sites were searched.", "eV": {"r²SCAN+rVV10": -0.9, "CCSD(T) on a cluster": -0.95, "HSE06-D3(BJ)": -0.89, "rev-vdW-DF2": -0.75, "RPBE": 0.21, "ωB97M-V": -0.93}, "agreement": "The slab's 4 methods with dispersion agree on the sign, and span 0.18 eV, or 20% of r²SCAN+rVV10's value. RPBE, without dispersion, has the opposite sign to r²SCAN+rVV10.", "zero_point_term_to_add_eV": {"r²SCAN+rVV10": 0.05}}, {"quantity": "reaction energy", "definition": "The energy of the products apart less that of the reactants apart. It's negative where the step releases energy. The surface after was relaxed from this path's end, and may not be in its lowest form.", "eV": {"r²SCAN+rVV10": -1.68, "CCSD(T) on a cluster": -1.69, "HSE06-D3(BJ)": -1.64, "rev-vdW-DF2": -1.56, "RPBE": -1.04, "ωB97M-V": -1.64}, "agreement": "The slab's 4 methods with dispersion agree on the sign, and span 0.12 eV, or 7% of r²SCAN+rVV10's value. RPBE, without dispersion, has the same sign as r²SCAN+rVV10.", "zero_point_term_to_add_eV": {"r²SCAN+rVV10": 0.03}}, {"quantity": "reaction energy before anything leaves", "definition": "The energy of the path's end less that of the reactants apart.", "eV": {"r²SCAN+rVV10": -1.56, "CCSD(T) on a cluster": -1.58, "HSE06-D3(BJ)": -1.53, "rev-vdW-DF2": -1.47, "RPBE": -0.75, "ωB97M-V": -1.53}, "agreement": "The slab's 4 methods with dispersion agree on the sign, and span 0.09 eV, or 6% of r²SCAN+rVV10's value. RPBE, without dispersion, has the same sign as r²SCAN+rVV10.", "zero_point_term_to_add_eV": {"r²SCAN+rVV10": 0.07}}, {"quantity": "desorption energy of what leaves", "definition": "The energy of the products apart less that of the path's end. It includes the surface's relaxation afterwards, and no barrier to it was searched for.", "eV": {"r²SCAN+rVV10": -0.12, "CCSD(T) on a cluster": -0.11, "HSE06-D3(BJ)": -0.1, "rev-vdW-DF2": -0.09, "RPBE": -0.29, "ωB97M-V": -0.11}, "agreement": "The slab's 4 methods with dispersion agree on the sign, and span 0.03 eV, or 25% of r²SCAN+rVV10's value. RPBE, without dispersion, has the same sign as r²SCAN+rVV10.", "zero_point_term_to_add_eV": {"r²SCAN+rVV10": -0.05}}], "rate_constants": {"about": "log₁₀ of rates in s⁻¹ over one saddle at one site, by harmonic transition-state theory. Each takes its method's energies, and r²SCAN+rVV10's quantum vibrations of the atoms that the zero-point terms cover, with those under 50 cm⁻¹ raised to that. The spread is that of the methods with dispersion. It isn't the whole error, since tunnelling, other paths, anharmonic motion and the other atoms' entropy are left out. None is given where a barrier is too low for the theory, or from a molecule that the method binds by under 3kT. They haven't been checked against measurements, and aren't rates of growth or etching.", "tables": [{"of": "From the gas over the saddle. It's for a free site and an ideal gas at 1 Torr, and holds while adsorbed molecules mostly desorb again. None is given where they would mostly fill the site.", "rates": [{"celsius": 100, "log10_per_second": {"r²SCAN+rVV10": 0.9, "CCSD(T) on a cluster": -1.4, "HSE06-D3(BJ)": 0.5, "rev-vdW-DF2": 0.1, "RPBE": -9.8, "ωB97M-V": -1.5}, "spread_in_decades": 2.4}, {"celsius": 200, "log10_per_second": {"r²SCAN+rVV10": 0.7, "CCSD(T) on a cluster": -1.0, "HSE06-D3(BJ)": 0.4, "rev-vdW-DF2": 0.1, "RPBE": -7.7, "ωB97M-V": -1.2}, "spread_in_decades": 1.9}, {"celsius": 300, "log10_per_second": {"r²SCAN+rVV10": 0.7, "CCSD(T) on a cluster": -0.8, "HSE06-D3(BJ)": 0.4, "rev-vdW-DF2": 0.1, "RPBE": -6.3, "ωB97M-V": -0.9}, "spread_in_decades": 1.6}, {"celsius": 400, "log10_per_second": {"r²SCAN+rVV10": 0.6, "CCSD(T) on a cluster": -0.6, "HSE06-D3(BJ)": 0.4, "rev-vdW-DF2": 0.2, "RPBE": -5.3, "ωB97M-V": -0.7}, "spread_in_decades": 1.3}]}, {"of": "From the adsorbed complex over the saddle. The molecule can desorb instead, so this doesn't rank gases by how readily they react.", "rates": [{"celsius": 100, "log10_per_second": {"r²SCAN+rVV10": 2.6, "CCSD(T) on a cluster": -0.4, "HSE06-D3(BJ)": 2.3, "rev-vdW-DF2": 3.8, "RPBE": null, "ωB97M-V": -0.3}, "spread_in_decades": 4.2}, {"celsius": 200, "log10_per_second": {"r²SCAN+rVV10": 4.8, "CCSD(T) on a cluster": 2.5, "HSE06-D3(BJ)": 4.6, "rev-vdW-DF2": 5.7, "RPBE": null, "ωB97M-V": 2.5}, "spread_in_decades": 3.2}, {"celsius": 300, "log10_per_second": {"r²SCAN+rVV10": 6.2, "CCSD(T) on a cluster": 4.3, "HSE06-D3(BJ)": 6.0, "rev-vdW-DF2": 7.0, "RPBE": null, "ωB97M-V": 4.4}, "spread_in_decades": 2.7}, {"celsius": 400, "log10_per_second": {"r²SCAN+rVV10": 7.2, "CCSD(T) on a cluster": 5.6, "HSE06-D3(BJ)": 7.1, "rev-vdW-DF2": 7.9, "RPBE": null, "ωB97M-V": 5.7}, "spread_in_decades": 2.3}]}]}, "notes": ["A separate search over sites and conformers found no product of this equation alone that lies more than 0.05 eV below this path's."], "states": {"about": "All of these are r²SCAN+rVV10's, unless a key names another method. An atom's number is its place in the cell, and a bonded neighbour is any atom within about 1.3 times the sum of the covalent radii, which at a saddle can be a mere contact. Energies count from the surface before the step, with any arriving gas far away. An imaginary wavenumber is from DFT's curvature along a direction that the optimiser's model gave, so its size is a lower limit. Stiff vibrations are the harmonic ones above 1300 cm⁻¹, of the atoms around the reacting bonds alone. Bader's charges are left out where their basins were doubtful, and on a slab with covalent bonds between like atoms, where their signs can mislead. Löwdin's are on another scale, and are too positive by the electrons that their orbitals miss, as their mean shows. A slab's gap and edges are those of the whole thin slab at its k-points, surface states and underside included, so they aren't the material's own. Those points omit Γ, so they can overstate even the slab's gap, and serve only to compare states. Where a molecule has no bound empty level, its LUMO is a state of its box. The dipole is the whole cell's, and is positive where its positive end is on top.", "in_order": [{"state": "the surface before the step", "is": "a minimum", "lengths_Å": {"O83–H84": 0.96}, "stiff_vibrations_per_cm": [3814], "bonded_neighbours_Å": {"O83": "H84 0.96, Si56 1.67", "H84": "O83 0.96"}, "loewdin_charges_e": {"O83": -0.75, "H84": 0.43, "mean of all atoms": 0.04}, "gap_eV": {"r²SCAN+rVV10": 1.54, "HSE06-D3(BJ)": 1.99}, "band_edges_from_the_vacuum_eV": {"r²SCAN+rVV10": {"highest_filled": -4.92, "lowest_empty": -3.38}, "HSE06-D3(BJ)": {"highest_filled": -5.22, "lowest_empty": -3.23}}, "dipole_e_Å": 0.22}, {"state": "the arriving gas", "is": "a molecule of GaC₃H₉", "lengths_Å": {"Ga85–C90": 1.96}, "bonded_neighbours_Å": {"Ga85": "C86 1.96, C94 1.96, C90 1.96", "C90": "H92 1.09, H93 1.09, H91 1.09, Ga85 1.96"}, "loewdin_charges_e": {"Ga85": 0.96, "C90": -0.8, "mean of all atoms": 0.03}, "homo_lumo_gap_eV": {"r²SCAN+rVV10": 5.44, "HSE06-D3(BJ)": 6.18}}, {"state": "the adsorbed complex", "is": "a minimum off the path, the lowest that was found with the gas whole, which may lie at another site", "energy_eV": -0.9, "lengths_Å": {"Ga85–C90": 1.98, "Ga85–O81": 2.15, "Ga85–H82": 2.67}, "bonded_neighbours_Å": {"O81": "H82 0.97, Si55 1.70, Ga85 2.15", "H82": "O81 0.97", "Ga85": "C86 1.97, C90 1.98, C94 1.99, O81 2.15", "C90": "H91 1.09, H92 1.09, H93 1.10, Ga85 1.98"}, "loewdin_charges_e": {"O81": -0.67, "H82": 0.42, "Ga85": 0.84, "C90": -0.78, "mean of all atoms": 0.04}, "gap_eV": {"r²SCAN+rVV10": 1.56, "HSE06-D3(BJ)": 2.01}, "dipole_e_Å": -0.03, "other_bonds_since_the_reactants": "O81–Ga85 formed"}, {"state": "the path's start", "is": "a minimum", "energy_eV": -0.75, "lengths_Å": {"H84–C90": 2.98, "Ga85–O83": 2.2, "O83–H84": 0.98, "Ga85–C90": 1.97}}, {"state": "the saddle", "is": "a saddle", "energy_eV": -0.03, "lengths_Å": {"H84–C90": 1.46, "Ga85–O83": 2.07, "O83–H84": 1.19, "Ga85–C90": 2.16}, "angles_deg": {"O83–H84–C90": 162, "Ga85–C90–H84": 58, "H84–O83–Ga85": 63, "C90–Ga85–O83": 76}, "imaginary_wavenumber_per_cm": 1158, "bonded_neighbours_Å": {"O83": "H84 1.19, Si56 1.66, Ga85 2.07", "H84": "O83 1.19, Ga85 1.87", "Ga85": "H84 1.87, C94 1.94, C86 1.95, C90 2.16, O83 2.07", "C90": "H91 1.09, H92 1.09, H93 1.10, Ga85 2.16"}, "loewdin_charges_e": {"O83": -0.75, "H84": 0.35, "Ga85": 0.95, "C90": -0.8, "mean of all atoms": 0.04}, "gap_eV": {"r²SCAN+rVV10": 1.53, "HSE06-D3(BJ)": 1.98}, "dipole_e_Å": 0.32}, {"state": "the path's end", "is": "a minimum", "energy_eV": -1.56, "lengths_Å": {"H84–C90": 1.09, "Ga85–O83": 1.83, "O83–H84": 2.69, "Ga85–C90": 3.0}, "bonded_neighbours_Å": {"O83": "Si56 1.64, Ga85 1.83", "H84": "C90 1.09", "Ga85": "O83 1.83, C94 1.94, C86 1.94", "C90": "H92 1.09, H91 1.09, H93 1.09, H84 1.09"}, "loewdin_charges_e": {"O83": -0.79, "H84": 0.2, "Ga85": 1.0, "C90": -0.63, "mean of all atoms": 0.04}, "gap_eV": {"r²SCAN+rVV10": 1.53, "HSE06-D3(BJ)": 1.97}, "dipole_e_Å": 0.46}, {"state": "the surface after the step", "is": "a minimum", "lengths_Å": {"Ga85–O83": 1.86}, "bonded_neighbours_Å": {"O83": "Si56 1.61, Ga85 1.86", "Ga85": "O83 1.86, O73 2.25, C86 1.94, C94 1.95"}, "loewdin_charges_e": {"O83": -0.79, "Ga85": 0.99, "mean of all atoms": 0.04}, "gap_eV": {"r²SCAN+rVV10": 1.51, "HSE06-D3(BJ)": 1.96}, "band_edges_from_the_vacuum_eV": {"r²SCAN+rVV10": {"highest_filled": -4.84, "lowest_empty": -3.32}, "HSE06-D3(BJ)": {"highest_filled": -5.13, "lowest_empty": -3.17}}, "dipole_e_Å": 0.26, "other_bonds_since_the_reactants": "O73–Ga85 formed"}, {"state": "the leaving gas", "is": "a molecule of CH₄", "lengths_Å": {"H84–C90": 1.09}, "bonded_neighbours_Å": {"H84": "C90 1.09", "C90": "H84 1.09, H93 1.09, H91 1.09, H92 1.09"}, "loewdin_charges_e": {"H84": 0.21, "C90": -0.65, "mean of all atoms": 0.04}, "homo_lumo_gap_eV": {"r²SCAN+rVV10": 9.74, "HSE06-D3(BJ)": 10.18}}]}, "structures": {"about": "Positions in Å of the reacting groups and the atoms that hold them, with the vacuum along +z. The slab is periodic in its plane, so two bonded atoms may be printed a cell apart. The minima and saddles are r²SCAN+rVV10's.", "the path's start": "Si56 11.45 2.26 14.93; O83 11.25 2.98 16.46; H84 11.74 3.82 16.52; Ga85 11.47 2.28 18.54; C86 10.26 0.73 18.30; H87 10.32 0.02 19.12; H88 10.52 0.20 17.38; H89 9.24 1.12 18.25; C90 10.73 3.93 19.32; H91 9.68 4.07 19.06; H92 11.27 4.82 18.97; H93 10.81 3.92 20.41; C94 13.43 2.02 18.61; H95 13.84 2.52 19.49; H96 13.72 0.97 18.64; H97 13.90 2.47 17.73", "the saddle": "Si56 11.35 2.18 14.96; O83 10.80 2.49 16.49; H84 10.72 3.54 17.03; Ga85 11.43 2.59 18.46; C86 10.07 1.55 19.40; H87 10.18 1.62 20.48; H88 10.17 0.50 19.12; H89 9.07 1.89 19.13; C90 10.70 4.58 18.05; H91 9.63 4.76 18.17; H92 11.12 5.29 17.33; H93 11.18 4.88 19.00; C94 13.37 2.56 18.55; H95 13.71 2.95 19.51; H96 13.76 1.55 18.43; H97 13.80 3.20 17.77", "the path's end": "Si56 11.32 2.15 14.99; O83 10.70 2.35 16.49; H84 10.72 4.96 17.17; Ga85 11.30 2.59 18.20; C86 9.78 2.43 19.39; H87 9.94 2.92 20.34; H88 9.58 1.37 19.59; H89 8.90 2.85 18.91; C90 10.80 5.54 18.09; H91 9.89 5.46 18.67; H92 10.97 6.58 17.81; H93 11.66 5.21 18.68; C94 13.23 2.71 18.40; H95 13.51 2.85 19.45; H96 13.70 1.80 18.03; H97 13.60 3.56 17.82"}, "notes_on_the_results": {"doubts": ["The products apart lie below the path's end, so the surface or the molecule has rearranged, and the desorption energy is no plain binding energy."]}, "run_times": ["search for the step's paths with the learned potential PET-MAD and D3(BJ) (97 atoms): 3,962 s on 16 vCPUs (AMD EPYC).", "first guesses at the step's saddles with the learned potential PET-MAD and D3(BJ) (97 atoms): 487 s on 16 vCPUs (AMD EPYC).", "searches for saddles and their ends with a learned potential, and not DFT, 3 runs (97 atoms): 25 to 181 s each on one shared H100.", "turning groups about their bonds, with no energies: 4 s on 4 vCPUs (AMD EPYC).", "relaxations with a learned potential, and not DFT, 2 runs (92 to 97 atoms): 28 to 31 s each on one shared H100.", "checks of the proposed structures with the learned potential PET-MAD and D3(BJ), 2 runs (97 atoms): 41 to 243 s each on 8 vCPUs (AMD EPYC).", "r²SCAN+rVV10 relaxation in our DFT code, with the learned potential PET-MAD choosing the steps, 10 runs (84 to 97 atoms): 30 to 251 s each on 16 vCPUs (AMD EPYC, Intel Xeon).", "r²SCAN+rVV10 single point in our DFT code, with a search for lower electronic states, 13 runs (84 to 97 atoms): 52 to 254 s each on 16 vCPUs (AMD EPYC, AMD EPYC 9R45, Intel Xeon).", "r²SCAN+rVV10 relaxation of a molecule in our DFT code, with the learned potential PET-MAD choosing the steps, 3 runs (5 to 13 atoms): 21 to 44 s each on 8 vCPUs (AMD EPYC).", "r²SCAN+rVV10 single point of a molecule in our DFT code, with a search for lower electronic states, 3 runs (5 to 13 atoms): 16 to 37 s each on 8 vCPUs (AMD EPYC).", "r²SCAN+rVV10 search for saddles and their ends in our DFT code, with the learned potential PET-MAD choosing the steps (97 atoms): 1,782 s on 16 vCPUs (Intel Xeon).", "search for the lowest product with the learned potential PET-MAD and D3(BJ) (97 atoms): 369 s on 16 vCPUs (AMD EPYC).", "rev-vdW-DF2 single point of a molecule in our DFT code, with a search for lower electronic states, 2 runs (5 to 13 atoms): 18 to 20 s each on 8 vCPUs (AMD EPYC).", "RPBE single point of a molecule in our DFT code, with a search for lower electronic states, 2 runs (5 to 13 atoms): 10 to 11 s each on 8 vCPUs (AMD EPYC).", "HSE06-D3(BJ) single point of a molecule in our DFT code, with a search for lower electronic states, 2 runs (5 to 13 atoms): 17 to 38 s each on 8 vCPUs (AMD EPYC).", "ωB97M-V single point of a molecule in our DFT code, with a search for lower electronic states, 2 runs (5 to 13 atoms): 52 to 98 s each on 8 vCPUs (AMD EPYC).", "rev-vdW-DF2 single point in our DFT code, with a search for lower electronic states (84 atoms): 32 s on 16 vCPUs (AMD EPYC).", "RPBE single point in our DFT code, with a search for lower electronic states (84 atoms): 43 s on 16 vCPUs (AMD EPYC).", "HSE06-D3(BJ) single point in our DFT code, with a search for lower electronic states (84 atoms): 13 s on one H200.", "ωB97M-V single point in our DFT code, with a search for lower electronic states (84 atoms): 34 s on one H200.", "rev-vdW-DF2 single points on 4 structures in our DFT code, with a search for lower electronic states (97 atoms): 211 s on 16 vCPUs (AMD EPYC).", "RPBE single points on 4 structures in our DFT code, with a search for lower electronic states (97 atoms): 313 s on 16 vCPUs (AMD EPYC).", "HSE06-D3(BJ) single points on 4 structures in our DFT code, with a search for lower electronic states (97 atoms): 1,833 s on 16 vCPUs (AMD EPYC).", "ωB97M-V single points on 4 structures in our DFT code, with a search for lower electronic states (97 atoms): 9,599 s on 16 vCPUs (Intel Xeon).", "r²SCAN+rVV10 force constants by finite differences in our DFT code, 5 runs (84 to 97 atoms): 129 to 1,221 s each on 16 vCPUs (AMD EPYC, Intel Xeon 6975P-C).", "r²SCAN+rVV10 force constants by finite differences in our DFT code, 2 runs (5 to 13 atoms): 98 to 386 s each on 8 vCPUs (AMD EPYC).", "single points of a molecule or a capped cluster in HSE06-D3(BJ), ωB97M-V, r²SCAN+rVV10, in a triple-zeta basis, in our DFT code, 7 runs (5 to 33 atoms): 7 to 50 s each on 8 vCPUs (AMD EPYC).", "CCSD(T) of a molecule or a capped cluster in a triple-zeta basis, with MP2 in a quadruple-zeta one, in our DFT code (20 atoms): 81 s on 16 vCPUs (Intel Xeon 6975P-C).", "CCSD(T) of a molecule or a capped cluster in a triple-zeta basis, with MP2 in a quadruple-zeta one, in our DFT code, 2 runs (5 to 13 atoms): 7 to 47 s each on 8 vCPUs (AMD EPYC).", "CCSD(T) of a molecule or a capped cluster in a triple-zeta basis, with MP2 in a quadruple-zeta one, in our DFT code, 4 runs (28 to 33 atoms): 229 to 660 s each on 32 vCPUs (AMD EPYC, Intel Xeon)."]}